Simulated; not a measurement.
{"formula": "PrGaO3", "space_group": "Pnma", "property": "relaxed structure and formation energy", "method": {"name": "r²SCAN", "program": "our DFT code", "known_error": "On compounds of trivalent lanthanides with 4f in the core in our tests, it missed measured volumes by 1.5% and five formation enthalpies by 0.1 eV per atom on average. Its competing phases and elements may have used any of our builds. Put on one zero, their energies agreed within 0.13 meV per atom in nine of ten, but about one magnetic run in fifty ended in another state."}, "notes": ["A learned potential took the relaxation's first steps, and DFT finished it. No distortion of lower symmetry was looked for, except any that an order of spins or orbitals brings, so the crystal may be unstable against one.", "The hull is built from a list of measured and predicted phases of these elements, in the same method. Most of those were relaxed by a learned potential and then loosely by DFT, which in a few left the potential's cell as it was.", "A label such as O1 counts that element's sites, in the structure's order.", "The formation energy is relative to double hcp Pr, α-Ga and O₂ molecules.", "Pr is calculated as trivalent, with its 4f electrons held in the core, so their moment and levels are left out. Its PAW file is pslibrary's, regenerated with an added f projector that was set by agreement with VASP.", "Holding 4f in the core leaves false steps in formation energy from one lanthanide to the next. In our tests against measurement, and relative to La₂O₃, the sesquioxides in plain r²SCAN are bound too weakly by 0.4 eV for each Pr, 0.25 for Nd and 0.1 for Sm, and too strongly by up to 0.1 for Tb to Er and 0.2 for Tm. Gd's and Lu's, with 4f in the valence, are 0.15 and 0.2 too weak on that scale. The steps are smaller in alloys. The energy above the hull mostly cancels these steps. A frozen 4f shell overstates the lanthanides' contraction. In our r²SCAN tests against measured cells, insulators' volumes were typically 2% too large with Pr or Nd and 1 to 2% too small with Dy to Tm, against 0.5% too large with Y, La or Lu. Pr's filled 4f level can really lie above the anions' bands, and narrow the gap greatly. Pr₂O₃'s measured optical gap is 3.9 eV (quoted by Boust et al., arXiv:2110.00400), while in our test HSE06 gave 5.3 with Pr's 4f shell frozen.", "The gap in r²SCAN is usually too narrow, unless a real 4f level lies inside it."], "values": {"formation_energy_eV_per_atom": -2.903, "energy_above_hull_meV_per_atom": 0, "band_gap_eV": 4.5, "gap_is_direct": false, "least_direct_gap_eV": 4.57, "density_g_per_cm3": 7.34, "volume_Å3_per_atom": 11.69, "magnetic_order_without_4f_moments": "none", "dimensions_of_bonding": 3, "is_polar": false, "nearest_neighbours_Å": {"Ga–O": 1.98, "Pr–O": 2.39}, "neighbours": {"Pr": "10 O at 2.39 to 3.11 Å [2 more O at 3.26 Å]", "Ga": "6 O (4 at 1.98 and 2 at 1.99 Å) [GaO₆ octahedron]", "O1": "2 Ga at 1.98 Å (156° apart) and 4 Pr (2 at 2.39 to 2.52 and 2 at 3.06 to 3.11 Å)", "O2": "2 Ga at 1.98 and 1.99 Å (157° apart) and 3 Pr (1 at 2.43, 1 at 2.59 and 1 at 2.76 Å)"}, "shortest_distances_of_other_pairs_Å": {"Pr–Ga": 3.21, "Pr–Pr": 3.82, "Ga–Ga": 3.88}, "lowest_mixture_of_other_formulas": [{"formula": "Pr3Ga5O12", "space_group": "Ia-3d", "share_of_atoms": 0.667, "formation_energy_eV_per_atom": -2.716, "structure_is_from": "the Materials Project"}, {"formula": "Pr3GaO6", "space_group": "Cmc2_1", "share_of_atoms": 0.333, "formation_energy_eV_per_atom": -3.246, "structure_is_from": "the Materials Project"}], "energy_above_that_mixture_meV_per_atom": -11}, "measured": ["Measured: density 7.399 g/cm³ (perovskite, from unit-cell volume)."], "structure": {"cell": {"a": 5.505, "b": 7.757, "c": 5.477}, "sites": [["Pr", "4c", 0.0358, 0.25, 0.4913], ["Ga", "4a", 0, 0, 0], ["O", "4c", 0.4863, 0.25, 0.5746], ["O", "8d", 0.2178, 0.5403, 0.7187]], "relaxed_in": "r²SCAN", "before_relaxation": {"source": "a calculated one from the Materials Project", "space_group": "Pnma", "cell": {"a": 5.61, "b": 7.837, "c": 5.509}, "sites": [["Pr", "4c", 0.0463, 0.25, 0.4884], ["Ga", "4a", 0, 0, 0], ["O", "4c", 0.4805, 0.25, 0.5824], ["O", "8d", 0.2106, 0.5444, 0.712]]}}, "notes_on_the_results": {"notes": ["Through its 10 O, Pr shares faces with 2 Pr and 4 Ga, edges with 4 Pr and 4 Ga, and corners with 8 Pr. Through its 6 O, Ga shares faces with 4 Pr, edges with 4 Pr, and corners with 6 Ga (Ga–O–Ga 156 to 157°).", "Only estimates put some other structures of this formula higher, so one may still be lower. They rest partly on a stored DFT result in VASP's r²SCAN, shifted by a fit to the scale of our DFT code's r²SCAN, and partly on structures that a learned potential relaxed, and DFT didn't. The nearest are in space groups R-3c, P6_3cm and Pm-3m, and are estimated to lie about 5, 125 and 1730 meV per atom higher.", "The relaxed crystal is itself among the listed phases, one from the Materials Project, and the Materials Project or the COD lists a sample in its space group.", "No moments survive from a start with parallel spins.", "The band gap is indirect, from the zone-boundary point k = (0.5, 0, 0.5) to Γ. The least direct gap lies at Γ. Here k is in the reciprocal axes of the conventional cell."]}, "run_times": {"relaxation_and_ground_state": ["The learned potential PET-OMat, first guess at the structure, which DFT may not use (20 atoms): 7 s on 4 vCPUs (Intel Xeon).", "Our DFT code, r²SCAN single point, 2 runs (20 atoms): 8 s (36 k-points, spin-polarised) and 9 s (180 k-points) on 16 vCPUs (Intel Xeon).", "Our DFT code, r²SCAN relaxation (20 atoms, 36 k-points, 5 steps): 9 s on 16 vCPUs (Intel Xeon).", "Our DFT code, r²SCAN single point with band energies (20 atoms, 36 k-points, bands at 71 k-points): 33 s on 4 vCPUs (Intel Xeon).", "Our DFT code, r²SCAN single point with band energies (20 atoms, 36 k-points, bands at 8 k-points): 6 s on 16 vCPUs (Intel Xeon).", "Together these used 11 vCPU-minutes."]}}